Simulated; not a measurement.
{"formula": "IrPd3As8", "space_group": "R-3", "property": "relaxed structure and formation energy", "method": {"name": "r²SCAN", "program": "dft", "known_error": "On compounds other than oxides and halides in our tests, it missed measured formation enthalpies by 0.06 eV per atom and volumes by 1.6% on average. Its competing phases and elements may have used any of our builds. Put on one zero, their energies agreed within 0.13 meV per atom in nine of ten, but about one magnetic run in fifty ended in another state."}, "notes": ["A learned potential took the relaxation's first steps, and DFT finished it. No distortion of lower symmetry was looked for, except any that an order of spins or orbitals brings, so the crystal may be unstable against one.", "The values with spin–orbit coupling rest on a further run, with no atom moved. All the others leave it out.", "The hull is built from a list of measured and predicted phases of these elements, in the same method. Most of those were relaxed by a learned potential and then loosely by DFT, which in a few left the potential's cell as it was.", "In our tests the cohesive energies of 22 transition metals missed by 0.4 eV per atom on average, and a compound carries its elements' errors in proportion.", "The states at the Fermi level are averaged over about 0.1 eV.", "A label such as As1 counts that element's sites, in the structure's order.", "The formation energy is relative to fcc Ir, fcc Pd (ferromagnetic in r²SCAN, unlike the real metal; the moments lower that metal by about 10 meV per Pd atom) and black As (not its usual form).", "Our list of phases has no other structure of this formula, so none was compared."], "values": {"formation_energy_eV_per_atom": -0.382, "energy_above_hull_meV_per_atom": 15, "cohesive_energy_eV_per_atom": 3.91, "band_gap_eV": 0.0, "states_at_fermi_level_per_eV_per_atom": 0.37, "unenhanced_sommerfeld_coefficient_mJ_per_K2_per_mol_of_atoms": 0.88, "density_g_per_cm3": 8.49, "volume_Å3_per_atom": 18.1, "magnetic_order": "none", "formation_energy_with_spin_orbit_eV_per_atom": -0.381, "band_gap_with_spin_orbit_eV": 0.0, "states_at_fermi_level_with_spin_orbit_per_eV_per_atom": 0.39, "dimensions_of_bonding": 3, "is_polar": false, "nearest_neighbours_Å": {"As–As": 2.41, "Ir–As": 2.47, "Pd–As": 2.5}, "neighbours": {"Ir": "6 As at 2.47 Å [IrAs₆ octahedron, angles 86 to 94°]", "Pd": "6 As (2 at 2.50, 2 at 2.53 and 2 at 2.54 Å) [PdAs₆ octahedron, angles 85 to 95°]", "As1": "1 As at 2.43 Å and 3 Pd at 2.50 Å", "As2": "1 As at 2.41 Å, 1 Ir at 2.47 Å and 2 Pd at 2.53 and 2.54 Å"}, "lowest_mixture_of_other_formulas": [{"formula": "PdAs2", "space_group": "Pa-3", "share_of_atoms": 0.75, "formation_energy_eV_per_atom": -0.345, "structure_is_from": "the Materials Project"}, {"formula": "IrAs2", "space_group": "P2_1/c", "share_of_atoms": 0.25, "formation_energy_eV_per_atom": -0.555, "structure_is_from": "the Materials Project"}], "energy_above_that_mixture_meV_per_atom": 15}, "structure": {"cell": {"a": 8.479, "c": 10.469}, "sites": [["Ir", "3a", 0, 0, 0], ["Pd", "9e", 0.5, 0, 0], ["As", "6c", 0, 0, 0.3842], ["As", "18f", 0.0123, 0.2507, 0.8727]], "relaxed_in": "r²SCAN", "before_relaxation": {"source": "a guess, made by putting other elements into another crystal's structure, and relaxing or resizing it with learned potentials", "space_group": "R-3", "cell": {"a": 8.512, "c": 10.466}, "sites": [["Ir", "3a", 0, 0, 0], ["Pd", "9e", 0.5, 0, 0], ["As", "6c", 0, 0, 0.3841], ["As", "18f", 0.013, 0.2512, 0.8733]]}}, "notes_on_the_results": {"notes": ["Through its 6 As, Ir shares corners with 12 Pd. Through its 6 As, Pd shares corners with 4 Ir and 8 Pd (Pd–As–Pd 114 to 116°).", "The relaxed crystal is itself among the listed phases, one built by analogy with a form of Pd₃AuSb₈.", "No lower state came from starting with parallel spins."]}, "run_times": {"relaxation_and_ground_state": ["The learned potential PET-MAD, first guess at the structure, which DFT may not use (12 atoms): 18 s on 4 vCPUs (AMD EPYC).", "r²SCAN single point, 2 runs (12 atoms): 16 s (175 k-points, light settings) and 44 s (54 k-points, spin-polarised) on 4 vCPUs (Intel Xeon).", "r²SCAN single point, 3 runs (12 atoms): from 10 s (175 k-points, spin-polarised, light settings) to 20 s (432 k-points) on 16 vCPUs (Intel Xeon), summing to 42 s.", "r²SCAN relaxation (12 atoms, 196 k-points, 5 steps): 15 s on 16 vCPUs (Intel Xeon).", "r²SCAN single point with band energies (12 atoms, 250 k-points, bands at 178 k-points): 24 s on 16 vCPUs (Intel Xeon).", "r²SCAN single point with density of states (12 atoms, 108 k-points, 864-point k-mesh for the density of states): 20 s on 16 vCPUs (Intel Xeon).", "r²SCAN+SOC single point with density of states (12 atoms, 108 k-points, 864-point k-mesh for the density of states): 58 s on 16 vCPUs (Intel Xeon).", "Together these used 48 vCPU-minutes."]}}